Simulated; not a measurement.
{"formula": "Cu8Au4In", "space_group": "Pmm2", "property": "plasma frequency and Fermi velocity", "method": {"name": "r²SCAN", "program": "The DFT code and BoltzTraP2 26.3.1", "known_error": "In our tests on 28 metals, its plasma frequencies missed the measured ones by 13% in the median and were mostly too high, most of all in the magnets Fe and FeSn, at 1.7 and 2.6 times the measured."}, "notes": ["BoltzTraP2 interpolated the bands from 1296 irreducible k-points. The sums over the Fermi surface are at 300 K, without spin–orbit coupling. The plasma frequency is Drude's, unscreened. All electrons are taken to have one mean free path λ, which isn't calculated. Correlations that make electrons heavier are left out."], "structure": {"cell": {"a": 2.809, "b": 4.274, "c": 15.965}, "sites": [["Cu", "1a", 0, 0, 0], ["Cu", "1a", 0, 0, 0.2814], ["Cu", "1b", 0, 0.5, 0.0936], ["Cu", "1b", 0, 0.5, 0.6645], ["Cu", "1c", 0.5, 0, 0.4168], ["Cu", "1c", 0.5, 0, 0.6965], ["Cu", "1d", 0.5, 0.5, 0.2366], ["Cu", "1d", 0.5, 0.5, 0.5253], ["Au", "1a", 0, 0, 0.559], ["Au", "1b", 0, 0.5, 0.3796], ["Au", "1c", 0.5, 0, 0.1405], ["Au", "1d", 0.5, 0.5, 0.9428], ["In", "1a", 0, 0, 0.8346]], "relaxed_in": "r²SCAN", "starting_structure": "a calculated one from the Alexandria database"}, "values": {"plasma_frequency_eV": 6.46, "rms_fermi_velocity_1e5_m_per_s": 8.78, "resistivity_times_mean_free_path_1e-16_ohm_m2": 10.8, "lowest_plasma_frequency_eV": 5.47, "highest_plasma_frequency_eV": 7.09, "resistivity_times_mean_free_path_along_best_axis_1e-16_ohm_m2": 8.46, "resistivity_times_mean_free_path_along_worst_axis_1e-16_ohm_m2": 15.1}, "ground_state": {"method": "r²SCAN", "program": "dft", "energy_above_hull_meV_per_atom": 93, "magnetic_order": "none"}, "notes_on_the_results": {"notes": ["The plasma frequency is 7.09 eV along a, 6.71 along b and 5.47 along c, with a root mean square of 6.46. On their own k-mesh, these sums have 0.31 states per eV and atom at the Fermi level.", "The resistivity times λ is 8.46 × 10⁻¹⁶ Ω m² along a, 10.8 along b and 15.1 along c, with a harmonic mean of 10.8."]}, "run_times": {"this_property": ["r²SCAN single point with band energies, 8 runs (13 atoms, 240 k-points): from 40 s (bands at 94 k-points) to 2.5 min (bands at 648 k-points) on 16 vCPUs (Intel Xeon), summing to 12 min.", "BoltzTraP2, band interpolation and Boltzmann transport, 4 runs (13 atoms, 11 bands): from 15 s (94 irreducible k-points) to 25 s (1,296 irreducible k-points) on 4 vCPUs (AMD EPYC), summing to 82 s.", "Together these used 3.4 vCPU-hours."]}}